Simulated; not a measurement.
{"formula": "Pb2Nb2O3(SeO3)4", "space_group": "C2/c", "property": "relaxed structure and ground state", "method": {"name": "vdW-DF2", "program": "VASP 6.6.1", "in_general": "The crystal is relaxed with density functional theory in VASP, a plane-wave PAW code, using vdW-DF2, a nonlocal van der Waals functional, with spin. DFT starts from a learned potential's guess (PET-MAD or PET-OMat) where that lies near the starting structure, and from the starting structure too where the guess goes far. A few collinear magnetic orders are tried wherever a moment survives, and the relaxation keeps the starting symmetry unless such an order lowers it. All this is at 0 K, for perfectly ordered crystals, without zero-point energy, spin–orbit coupling or a Hubbard U. VASP gives the energies, forces and stresses, and our own optimiser moves the atoms and the cell, with the stress corrected for the finite cutoff.", "caveats": ["Spin–orbit coupling, which is left out, may narrow this gap. In our tests on 186 insulators with lead, pooled over methods from PBE and r²SCAN to hybrids and G₀W₀, it took 0.3 eV off the gap in the median, and up to 1.4."]}, "values": {"volume_Å3_per_atom": 16.91, "density_g_per_cm3": 4.94, "formation_energy_eV_per_atom": -1.652, "band_gap_eV": 2.75, "least_direct_gap_eV": 2.8, "magnetic_order": "none"}, "structure": {"cell": {"a": 27.356, "b": 7.217, "c": 7.899, "beta": 94.03}, "sites": [["Pb", "8f", 0.2035, 0.1114, 0.3142], ["Nb", "8f", 0.0704, 0.491, 0.2362], ["Se", "8f", 0.0788, 0.0739, 0.5148], ["Se", "8f", 0.187, 0.3932, 0.9359], ["O", "4e", 0, 0.4934, 0.25], ["O", "8f", 0.0733, 0.2299, 0.6922], ["O", "8f", 0.0742, 0.2202, 0.3325], ["O", "8f", 0.0746, 0.4276, 0.0134], ["O", "8f", 0.14, 0.0192, 0.5317], ["O", "8f", 0.1476, 0.4905, 0.2798], ["O", "8f", 0.217, 0.2363, 0.8131], ["O", "8f", 0.2322, 0.4335, 0.4524]], "relaxed_in": "vdW-DF2", "starting_structure": "a measured one from the Crystallography Open Database", "before_relaxation": {"space_group": "C2/c", "cell": {"a": 26.493, "b": 7.001, "c": 7.686, "beta": 94.5}, "sites": [["Pb", "8f", 0.2024, 0.1119, 0.3125], ["Nb", "8f", 0.071, 0.4913, 0.2371], ["Se", "8f", 0.0787, 0.0733, 0.5139], ["Se", "8f", 0.1888, 0.391, 0.938], ["O", "4e", 0, 0.4969, 0.25], ["O", "8f", 0.074, 0.2281, 0.6875], ["O", "8f", 0.0751, 0.2215, 0.3364], ["O", "8f", 0.0747, 0.4265, 0.0152], ["O", "8f", 0.1396, 0.0171, 0.532], ["O", "8f", 0.1481, 0.4935, 0.2856], ["O", "8f", 0.2171, 0.2339, 0.8131], ["O", "8f", 0.2345, 0.4374, 0.4517]]}}, "measured": ["Measured at an unlisted temperature: a = 26.493 Å, b = 7.001 Å, c = 7.686 Å and β = 94.50° (Li et al., Inorganic Chemistry, 2010; COD 4315915). The relaxed volume is 9.5% larger. In the measured cell, the relaxed fractional coordinates put every atom within 0.07 Å of its measured place."], "notes_on_the_results": {"notes": ["Relaxed Pb₂Nb₂O₃(SeO₃)₄: space group C2/c, 46 atoms in the primitive cell, 16.91 Å³ per atom, 4.94 g/cm³", "Neighbours: Pb has 6 O at 2.48 to 2.89 Å [2 more O at 3.11 to 3.14 Å]. Nb has 6 O at 1.83 to 2.26 Å [NbO₆ octahedron, uneven bonds, angles 82 to 101°]. Se1 and Se2 have 3 O at 1.72 to 1.81 Å [SeO₃ trigonal pyramid]. O1 has 2 Nb at 1.94 Å (179° apart). O2, O3 and O6 have 1 Se at 1.78 to 1.81 Å and 1 Nb at 2.05 to 2.11 Å (Se–O–Nb 131 to 148°). O4 has 2 Nb at 1.83 and 2.26 Å (150° apart). O5, O7 and O8 have 1 Se at 1.72 to 1.76 Å and 2 Pb at 2.48 to 2.89 Å. The shortest Nb–Nb distance is 3.87 Å.", "Formation energy: −1.652 eV per atom, from fcc Pb (space group Fm-3m), bcc Nb (space group Im-3m), trigonal Se (space group P3_121) and O₂ molecules.", "Magnetism: no moments survive from a start with parallel spins.", "Band gap (vdW-DF2): 2.75 eV, indirect, from a point near k = (0.5, 0.44, −0.06) to the zone-boundary point k = (1, 0, 0). The least direct gap is 2.80 eV, at a point near k = (0.14, 0.4, −0.06). Spin–orbit coupling, which is left out, may narrow this gap. In our tests on 186 insulators with lead, pooled over methods from PBE and r²SCAN to hybrids and G₀W₀, it took 0.3 eV off the gap in the median, and up to 1.4. Here k is in the reciprocal axes of the conventional cell."]}, "run_times": {"this_calculation": ["The learned potential PET-MAD, first guess at the structure, which DFT may not use (46 atoms): 17 s on 4 vCPUs (AMD EPYC).", "VASP, vdW-DF2 single point, 2 runs (46 atoms): 13 min (35 k-points) and 13 min (9 k-points, spin-polarised, light settings) on 32 vCPUs (AMD EPYC).", "The learned potential PET-OMat, finite-difference Hessian to precondition DFT's relaxation (46 atoms): 18 s on 4 vCPUs (Intel Xeon).", "VASP, vdW-DF2 relaxation (46 atoms, 9 k-points, 5 steps): 19 min on 32 vCPUs (AMD EPYC).", "VASP, vdW-DF2 single point with band energies (46 atoms, 15 k-points, bands at 76 k-points): 74 min on 32 vCPUs (Intel Xeon).", "Together these used 64 vCPU-hours."]}}